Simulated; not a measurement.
{"formula": "FeSCl7", "space_group": "P2_1/c", "property": "magnetic ground state among collinear orders", "method": {"name": "r²SCAN+U+rVV10 (U = 2.5 eV on Fe)", "program": "dft", "known_error": "On oxides and halides with a U in our tests, it told rightly whether a magnet has a net moment or is an antiferromagnet in 158 of 184, missed measured ordered moments by 0.3 μB on average, and gave an order to 10 of 11 that really have none. Its competing phases and elements may have used any of our builds. Put on one zero, their energies agreed within 0.13 meV per atom in nine of ten, but about one magnetic run in fifty ended in another state."}, "notes": ["The moments are spins alone, and a site's is that within a sphere whose radius is about 0.4 of its atom's shortest bond.", "A label such as Cl1 counts that element's sites, in the structure's order.", "In our tests on five chlorides and bromides, the gap in r²SCAN with a U was up to 1.5 eV too narrow."], "caution": "Some of these results are doubtful; see the notes after them.", "values": {"magnetic_order": "antiferromagnetic", "kind_of_order_is_decided_in_this_method": true, "net_moment_μB_per_formula_unit": 0.0, "site_moments_μB": {"Fe": [3.89, -3.89], "Cl1": [0.14, -0.14], "Cl2": [0.13, -0.13], "Cl3": [0.15, -0.15], "Cl7": [0.14, -0.14]}, "list_of_orders": [{"order": "the ground state's order (spins opposed in none of the Fe–Fe pairs at 6.19 Å, all at 6.26 Å and all at 6.33 Å)", "energy_meV_per_magnetic_atom": -2.0}, {"order": "spins opposed in none of the Fe–Fe pairs at 6.19 Å, none at 6.26 Å and all at 6.33 Å", "energy_meV_per_magnetic_atom": -1.8}, {"order": "spins opposed in half of the Fe–Fe pairs at 6.19 Å, all at 6.26 Å and all at 6.33 Å", "energy_meV_per_magnetic_atom": -1.5}, {"order": "spins opposed in all of the Fe–Fe pairs at 6.19 Å, all at 6.26 Å and none at 6.33 Å", "energy_meV_per_magnetic_atom": -1.4}, {"order": "parallel spins", "energy_meV_per_magnetic_atom": 0}]}, "structure": {"cell": {"a": 6.33, "b": 11.972, "c": 13.526, "beta": 101.49}, "sites": [["Fe", "4e", 0.115, 0.0174, 0.2355], ["S", "4e", 0.4704, 0.7461, 0.414], ["Cl", "4e", 0.006, 0.5539, 0.1261], ["Cl", "4e", 0.1085, 0.5753, 0.4021], ["Cl", "4e", 0.1546, 0.6652, 0.7253], ["Cl", "4e", 0.3096, 0.1415, 0.6115], ["Cl", "4e", 0.3121, 0.666, 0.003], ["Cl", "4e", 0.3501, 0.1428, 0.9857], ["Cl", "4e", 0.4303, 0.1004, 0.2486]], "relaxed_in": "r²SCAN+U+rVV10 (U = 2.5 eV on Fe)", "starting_structure": "a measured one from the Crystallography Open Database"}, "ground_state": {"method": "r²SCAN+U+rVV10", "program": "dft", "energy_above_hull_meV_per_atom": 0}, "notes_on_the_results": {"notes": ["By their coarse meshes of k-points, the list's energies can be several meV off.", "Spins are parallel out to 6.19 Å, and opposed in all of the Fe–Fe pairs at 6.26 Å and in all at 6.33 Å. The spins form (1 0 −2) layers 1.5 to 3.6 Å apart, two up and two down. With its spins parallel, the net moment is 5.00 μB per formula unit, which counts the spin outside the spheres too.", "This is the lowest state found from 14 collinear starts. The list's distances and energies, per Fe, are from rougher runs with fewer k-points, on the structure relaxed from parallel spins. With the full k-points, and relaxed only where that promised a gain, this state lies 2.0 meV per Fe below parallel spins. Relaxing this order promised next to no gain, so its structure is the one to which the parallel start relaxed. The list leaves out further states, from −1.2 up."]}}